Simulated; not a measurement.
{"film": "amorphous In–Ga–Zn oxide (In:Ga:Zn = 2:1:1)", "defect": "one H in an oxygen vacancy", "method": "Plane-wave PAW DFT in VASP 6.6.1, with the potentials In_d, Ga_d_GW, Zn, O and H, at 450 eV, in a periodic amorphous cell of about 72 metal atoms, made self-consistent at the one k-point (¼, ¼, ¼). Each run begins with a rough one in PBEsol, which in a charged cell gives a BRMIX warning, as it starts from neutral atoms. Every run is a single point at a structure that r²SCAN relaxed in our DFT code, in a cell that a learned potential had quenched. A defect's structure is a minimum from a search about one site. It needn't be the lowest there, nor its charge the stable one. The cell has one defect for about 100 O, and a uniform background cancels any charge. Its O are matched to the perfect film's by the least movement, which also names any vacant site, and a distance from the defect is from the nearest of that site and its H. r²SCAN and LAK are meta-GGAs, and HSE06 is a screened hybrid. A hyperfine coupling, as ESR or ENDOR sees it, is between the cell's one unpaired electron and a nucleus, with the atoms at rest, scalar relativity and no spin–orbit coupling. It has an isotropic (Fermi contact) part and a dipolar one, and its principal values include both. The core's polarisation is included for O, and left out for the metals. The nuclear g-factors are 5.586 for ¹H, −0.758 for ¹⁷O, 1.231 for ¹¹⁵In, 1.344 for ⁶⁹Ga and 0.350 for ⁶⁷Zn, from PySCF's table. An atom's spin is that within its own sphere, so the atoms' spins add up to less than one, and H's small sphere holds only about 37% of a neutral H atom's. The spread is the share of the atoms over which the spin lies, by the participation ratio of their spins' sizes. The pattern's standard deviation is that in field of all the ESR lines together, resolved splittings included, from the couplings of all the cell's In, Ga and H, taken as those isotopes, over all directions, at a g of 2 and in a much greater field. It isn't one line's width, and where one nucleus gives most of it, ESR may see separate lines. In, Ga and Zn count as bonded to O within 2.65, 2.35 and 2.5 Å, and to H within 2.45, 2.2 and 2.25, and H to O within 1.3.", "film's_making": "The film is modelled by 8 cubic, periodic and stoichiometric cells of 171 atoms, with no surface and no hydrogen of their own. A learned potential cooled each from a melt, at 10 K/ps from 1,900 to 700 K, at no pressure. r²SCAN relaxed the cells to zero pressure, though a cube keeps a shear stress of about 1 GPa, and aged them: it put a vacancy (neutral, and +2) or a proton at each O, or a hydride beside each metal atom, relaxed, undid that and relaxed again, and kept any form that was over 0.04 eV lower with no O–O or metal–metal bond. A wider search can still find lower ones. A sputtered or ALD film isn't made so, and its structure may differ.", "known_errors": "Such a form is almost never the stable one, and many sites have none. Of about 2,100, 99% lay over the mean of the two neighbouring charges in HSE06, and a neutral H atom by 1.7 to 3.2 eV. In eight small radicals in r²SCAN, each element's largest principal values were on average within 3% of those of PySCF with all electrons. In another, whose spin lies in a p orbital of O, r²SCAN's isotropic part there was 50% too large, and HSE06's 4%. At a Zn with spin in its d shell, the core's term that is left out can exceed the isotropic coupling. In six defects' cells in r²SCAN, four k-points moved the largest isotropic coupling by at most 3%, though in three the gap closed, so a larger cell, which wasn't tried, might not hold the electron so. LAK's and HSE06's values are at r²SCAN's structure, and would differ at their own. No second code has repeated a film.", "lab_check": "Against the largest principal values at ten nuclei, of interstitial Zn in ZnSe, H in CaF₂, muonium in MgO and the radicals ZnH, GaO and InO, HSE06's median miss was 5%, with eight within 30%, which passes our bars of 15% and three quarters. r²SCAN's was 5%, and LAK's 6%. But the only Ga and In among them, in GaO and InO, were 46 and 68% too small in HSE06, 30 and 44% in r²SCAN, and 10 and 12% in LAK. We found no measured coupling of a vacancy, or in a film.", "series": "Hyperfine couplings: single H atoms in oxygen vacancies in amorphous In–Ga–Zn oxide (In:Ga:Zn = 2:1:1)", "cell": {"name": "cell 3, site 115", "atoms_with_no_defect": "In36 Ga18 Zn18 O99", "side_Å": 13.0, "film's_density_g/cm³": 6.1}, "charge": "0", "hydrogen_is": "H on metal", "metals_about_the_vacant_site_in_the_perfect_film": "In3Zn", "atoms_within_4_Å_of_the_defect_or_described_below,_by_their_numbers_in_this_cell,_xyz_in_Å": "the vacant site: -0.29 -0.25 -0.13; H 170: 0.00 0.00 0.00; In 29: 0.51 1.83 0.67; In 13: -0.57 -2.05 0.75; In 3: 0.42 -1.09 -1.95; Zn 58: -2.49 0.68 0.57; O 164: -1.50 2.18 -0.14; O 153: -2.19 -0.87 1.68; O 103: 2.22 -1.30 -0.95; O 92: 2.40 0.91 1.32; O 156: -0.58 0.31 -3.02; O 131: -0.06 1.25 2.71; O 89: 0.49 -1.61 2.56; O 154: 0.95 2.67 -1.40; Zn 65: 1.76 -0.07 2.89; Zn 54: -1.11 -0.36 3.22; In 20: -0.78 2.28 -2.46; O 87: -3.64 0.28 -0.98; O 150: -1.02 -2.47 -2.90; In 0: 3.63 -0.33 0.22; O 111: 0.61 -3.73 0.66; O 100: -2.32 -3.46 0.47; In 6: -2.22 -3.78 -1.67", "about_this_form": ["In r²SCAN this form's highest filled level lies over the conduction edge or within 0.3 eV of it, so in a larger cell the band may take its electrons."], "electrons": "one more than O²⁻, OH⁻, H⁻ and H₂ need", "spin's_spread": {"r²SCAN": 0.075, "LAK": 0.064, "HSE06": 0.058}, "atom_with_the_most_spin_in_its_sphere": {"r²SCAN": "In 13", "LAK": "In 13", "HSE06": "In 13"}, "nuclei,_which_are_any_H_and_the_atoms_with_the_most_spin_or_contact_density": [{"nucleus": "¹H of atom 170", "neighbours_(and_how_many_O_each_metal_has)": "In at 2.01 Å (5 O), In at 2.25 Å (4 O), In at 2.28 Å (4 O); nearest O at 2.65 and 2.74 Å", "spin_in_s,_p_and_d": {"r²SCAN": "0.043 0.002 0.000", "LAK": "0.039 0.002 0.000", "HSE06": "0.042 0.002 0.000"}, "isotropic_coupling_MHz": {"r²SCAN": 171, "LAK": 152, "HSE06": 161}, "principal_values_MHz": {"r²SCAN": [165, 166, 181], "LAK": [145, 146, 164], "HSE06": [154, 155, 173]}}, {"nucleus": "¹¹⁵In of atom 13", "neighbours": "O at 2.06, 2.15, 2.21 and 2.27 Å; H at 2.25 Å; nearest metal In at 3.03 Å", "from_the_defect_Å": 2.02, "in_the_perfect_film": "O at 2.05, 2.06, 2.16, 2.17 and 2.26 Å; nearest metal Zn at 2.97 Å", "moved_from_there_Å": 0.23, "spin_in_s,_p_and_d": {"r²SCAN": "0.071 0.051 0.008", "LAK": "0.080 0.063 0.006", "HSE06": "0.089 0.055 0.010"}, "isotropic_coupling_MHz": {"r²SCAN": 2237, "LAK": 2380, "HSE06": 2517}, "principal_values_MHz": {"r²SCAN": [2177, 2183, 2352], "LAK": [2309, 2313, 2517], "HSE06": [2449, 2453, 2647]}}, {"nucleus": "¹¹⁵In of atom 3", "neighbours": "O at 2.02, 2.08, 2.20 and 2.24 Å; H at 2.28 Å; nearest metal In at 3.03 Å", "from_the_defect_Å": 2.13, "in_the_perfect_film": "O at 2.07, 2.09, 2.18, 2.25, 2.25 and 2.32 Å; nearest metal In at 3.18 Å", "moved_from_there_Å": 0.1, "spin_in_s,_p_and_d": {"r²SCAN": "0.031 0.026 0.008", "LAK": "0.033 0.032 0.008", "HSE06": "0.037 0.030 0.009"}, "isotropic_coupling_MHz": {"r²SCAN": 967, "LAK": 968, "HSE06": 1043}, "principal_values_MHz": {"r²SCAN": [929, 937, 1035], "LAK": [923, 931, 1050], "HSE06": [1000, 1007, 1120]}}, {"nucleus": "¹⁷O of atom 150", "neighbours_(and_how_many_O_each_metal_has)": "In at 2.16 Å (6 O), In at 2.20 Å (4 O), In at 2.30 Å (6 O), In at 2.32 Å (6 O)", "from_the_defect_Å": 3.62, "in_the_perfect_film": "In at 2.15 Å (6 O), In at 2.19 Å (6 O), In at 2.25 Å (6 O), In at 2.27 Å (6 O)", "moved_from_there_Å": 0.21, "spin_in_s,_p_and_d": {"r²SCAN": "0.008 0.049 0.000", "LAK": "0.008 0.057 0.000", "HSE06": "0.008 0.050 0.000"}, "isotropic_coupling_MHz": {"r²SCAN": -71.3, "LAK": -73.9, "HSE06": -74.1}, "principal_values_MHz": {"r²SCAN": [-61.4, -62.0, -90.6], "LAK": [-63.5, -64.0, -94.3], "HSE06": [-63.2, -64.0, -95.1]}}, {"nucleus": "¹⁷O of atom 111", "neighbours_(and_how_many_O_each_metal_has)": "Ga at 1.92 Å (5 O), In at 2.06 Å (4 O), Zn at 2.07 Å (4 O), Zn at 2.08 Å (4 O)", "from_the_defect_Å": 3.68, "in_the_perfect_film": "Ga at 1.91 Å (5 O), In at 2.05 Å (5 O), In at 2.25 Å (6 O), In at 2.36 Å (6 O)", "moved_from_there_Å": 1.67, "spin_in_s,_p_and_d": {"r²SCAN": "0.005 0.048 0.000", "LAK": "0.005 0.052 0.000", "HSE06": "0.006 0.049 0.000"}, "isotropic_coupling_MHz": {"r²SCAN": -44.4, "LAK": -47.6, "HSE06": -47.8}, "principal_values_MHz": {"r²SCAN": [-35.0, -35.2, -63.1], "LAK": [-37.9, -38.2, -66.7], "HSE06": [-37.7, -37.9, -67.7]}}, {"nucleus": "¹¹⁵In of atom 29", "neighbours": "O at 2.10, 2.19, 2.20, 2.21 and 2.28 Å; H at 2.01 Å; nearest metal Zn at 3.17 Å", "from_the_defect_Å": 2.01, "in_the_perfect_film": "O at 2.14, 2.20, 2.21, 2.24, 2.25 and 2.26 Å; nearest metal Zn at 3.01 Å", "moved_from_there_Å": 0.13, "spin_in_s,_p_and_d": {"r²SCAN": "0.021 0.018 0.008", "LAK": "0.023 0.021 0.007", "HSE06": "0.026 0.021 0.008"}, "isotropic_coupling_MHz": {"r²SCAN": 647, "LAK": 635, "HSE06": 712}, "principal_values_MHz": {"r²SCAN": [622, 625, 695], "LAK": [608, 611, 686], "HSE06": [683, 687, 766]}}, {"nucleus": "¹¹⁵In of atom 6", "neighbours": "O at 2.12, 2.15, 2.16, 2.17, 2.32 and 2.43 Å; nearest metal Ga at 3.02 Å", "from_the_defect_Å": 4.3, "in_the_perfect_film": "O at 2.11, 2.15, 2.17, 2.23, 2.36 and 2.47 Å; nearest metal Ga at 3.12 Å", "moved_from_there_Å": 0.22, "spin_in_s,_p_and_d": {"r²SCAN": "0.005 0.000 0.000", "LAK": "0.003 -0.001 0.000", "HSE06": "0.005 0.000 0.000"}, "isotropic_coupling_MHz": {"r²SCAN": 158, "LAK": 102, "HSE06": 130}, "principal_values_MHz": {"r²SCAN": [156, 158, 161], "LAK": [99, 102, 104], "HSE06": [127, 129, 134]}}], "ESR_pattern's_standard_deviation_mT": {"whole": {"r²SCAN": 260.6, "LAK": 272.5, "HSE06": 289.9}, "without_the_nucleus_that_adds_most": {"r²SCAN": 123.2, "LAK": 120.6, "HSE06": 131.4}}, "run_times": ["r²SCAN single point with spin, and hyperfine couplings, in VASP (171 atoms): 1,797 s on 16 vCPUs (Intel Xeon).", "LAK single point with spin, and hyperfine couplings, in VASP (171 atoms): 2,851 s on 16 vCPUs (AMD EPYC).", "HSE06 single point with spin, and hyperfine couplings, in VASP (171 atoms): 3,015 s on 32 vCPUs (Intel Xeon)."]}